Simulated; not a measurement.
{"formula": "FeS2", "space_group": "Pa-3", "property": "the elastic constants, and the bulk, shear and Young's moduli", "method": {"name": "small strains, starting from the crystal as relaxed in r²SCAN+D3", "program": "our DFT code", "run_in": "r²SCAN+D3", "as_run": ["Our DFT code strained the relaxed crystal, in r²SCAN+D3."], "in_general": "The cell is strained slightly along each independent direction, its atoms are relaxed, and the elastic constants are read from the stresses, in the ground state's own method and magnetic order. The moduli are Hill's means for a dense polycrystal at 0 K. They say how a perfect crystal gives at first, and nothing of when it yields or breaks. Our DFT code, VASP or ABINIT gives the forces and stresses, and our own scripts fit the constants to them. Outside our DFT code they also relax the atoms, and they correct VASP's stress for its cutoff."}, "notes": ["Our DFT code strained the relaxed crystal, in r²SCAN+D3."], "structure": {"cell": {"a": 5.375}, "sites": [["Fe", "4a", 0, 0, 0], ["S", "8c", 0.3848, 0.3848, 0.3848]], "relaxed_in": "r²SCAN+D3", "starting_structure": "a measured one from the Crystallography Open Database"}, "values": {"bulk_modulus_in_GPa": 162, "shear_modulus_in_GPa": 151, "Young's_modulus_in_GPa": 346}, "notes_on_the_results": {"notes": ["Elastic constants in GPa (atoms relaxed under strains of about 1%): C₁₁ = 426, C₁₂ = 30.6, C₄₄ = 126.", "A polycrystal, by Hill's mean: bulk modulus 162 GPa, shear modulus 151 GPa, Young's modulus 346 GPa, Poisson's ratio 0.15."]}, "run_times": {"this_calculation": ["Our DFT code, r²SCAN+D3 relaxation in a fixed cell for the elastic constants, 2 runs (12 atoms, 432 k-points, 3 steps): 33 to 59 s each on 16 vCPUs (Intel Xeon)."]}}